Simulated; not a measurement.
{"formula": "PrFeSi", "space_group": "P4/nmm", "property": "plasma frequency and Fermi velocity", "method": {"name": "r²SCAN", "program": "Our DFT code and BoltzTraP2 26.3.1", "known_error": "In our tests on 28 metals, its plasma frequencies missed the measured ones by 13% in the median and were mostly too high, most of all in the magnets Fe and FeSn, at 1.7 and 2.6 times the measured."}, "notes": ["BoltzTraP2 interpolated the bands from 2618 irreducible k-points. The sums over the Fermi surface are at 300 K, without spin–orbit coupling. The plasma frequency is Drude's, unscreened. All electrons are taken to have one mean free path λ, which isn't calculated. Correlations that make electrons heavier are left out.", "These are the figures of the magnetic order that is given, and can change much with that order.", "The remaining notes are on the crystal's structure and ground state.", "Pr is calculated as trivalent, with its 4f electrons held in the core, so their moment and levels are left out. Its PAW file is pslibrary's, regenerated with an added f projector that was set by agreement with VASP.", "r²SCAN puts the magnetic metals Cr, Fe and Co too low in energy beside many of their compounds, so one that has been made can seem unstable, most of all where that element is among its competing phases.", "r²SCAN can give a metal moments that are too large, or that the real one lacks, and can choose the wrong order."], "caution": "The crystal's structure or ground state is in some doubt; see the notes after the results.", "values": {"plasma_frequency_eV": 2.01, "rms_fermi_velocity_1e5_m_per_s": 2.15, "resistivity_times_mean_free_path_1e-16_ohm_m2": 29.6, "lowest_plasma_frequency_eV": 1.85, "highest_plasma_frequency_eV": 2.3, "resistivity_times_mean_free_path_along_best_axis_1e-16_ohm_m2": 23.7, "resistivity_times_mean_free_path_along_worst_axis_1e-16_ohm_m2": 33.9}, "structure": {"origin_choice": 2, "cell": {"a": 4.17, "c": 6.925}, "sites": [["Pr", "2c", 0.25, 0.25, 0.3226], ["Fe", "2a", 0.75, 0.25, 0], ["Si", "2c", 0.25, 0.25, 0.8214]], "relaxed_in": "r²SCAN", "starting_structure": "a calculated one from the Materials Project"}, "ground_state": {"method": "r²SCAN", "program": "our DFT code", "energy_above_hull_meV_per_atom": 70, "magnetic_order_without_4f_moments": "antiferromagnetic"}, "notes_on_the_results": {"notes": ["The plasma frequency is 1.85 eV in the ab plane and 2.30 along c, with a root mean square of 2.01. On their own k-mesh, these sums have 0.67 states per eV and atom at the Fermi level.", "The resistivity times λ is 33.9 × 10⁻¹⁶ Ω m² in the ab plane and 23.7 along c, with a harmonic mean of 29.6.", "The remaining notes are on the crystal's structure and ground state.", "In its magnetic order, a distortion strains the crystal by up to 0.7%, which is averaged out in the structure that is given."]}, "run_times": {"this_property": ["Our DFT code, r²SCAN single point with band energies, 14 runs (12 atoms, 360 k-points, spin-polarised): from 20 s (bands at 164 k-points) to 54 s (bands at 524 k-points) on 16 vCPUs (AMD EPYC), summing to 8.3 min.", "BoltzTraP2, band interpolation and Boltzmann transport, 5 runs (12 atoms, 16 bands): from 5 s (63 irreducible k-points) to 36 s (2,618 irreducible k-points) on 4 vCPUs (AMD EPYC), summing to 63 s.", "Together these used 2.3 vCPU-hours."]}}